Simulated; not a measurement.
{"formula": "MgMn4Pd15", "space_group": "P4/mmm", "property": "relaxed structure and formation energy", "method": {"name": "r²SCAN", "program": "dft", "known_error": "On magnetic metals in our tests, it missed measured formation enthalpies by 0.08 eV per atom and volumes by 2% on average. Its competing phases and elements may have used any of our builds. Put on one zero, their energies agreed within 0.13 meV per atom in nine of ten, but about one magnetic run in fifty ended in another state."}, "notes": ["A learned potential took the relaxation's first steps, and DFT finished it. No distortion of lower symmetry was looked for, except any that an order of spins or orbitals brings, so the crystal may be unstable against one.", "The hull is built from a list of measured and predicted phases of these elements, in the same method. Most of those were relaxed by a learned potential and then loosely by DFT, which in a few left the potential's cell as it was.", "In our tests the cohesive energies of 22 transition metals missed by 0.4 eV per atom on average, and a compound carries its elements' errors in proportion.", "The states at the Fermi level are averaged over about 0.1 eV.", "A label such as Mn1 counts that element's sites, in the structure's order.", "The formation energy is relative to hcp Mg, antiferromagnetic δ-Mn (lower in r²SCAN than its usual form) and fcc Pd (ferromagnetic in r²SCAN, unlike the real metal; the moments lower that metal by about 10 meV per Pd atom).", "Our list of phases has no other structure of this formula, so none was compared.", "r²SCAN can give a metal moments that are too large, or that the real one lacks, and can choose the wrong order."], "structure": {"cell": {"a": 3.905, "c": 19.561}, "sites": [["Mg", "1a", 0, 0, 0], ["Mn", "2g", 0, 0, 0.2009], ["Mn", "2g", 0, 0, 0.4004], ["Pd", "1c", 0.5, 0.5, 0], ["Pd", "2e", 0, 0.5, 0.5], ["Pd", "2h", 0.5, 0.5, 0.2013], ["Pd", "2h", 0.5, 0.5, 0.4004], ["Pd", "4i", 0, 0.5, 0.1018], ["Pd", "4i", 0, 0.5, 0.3008]], "relaxed_in": "r²SCAN", "before_relaxation": {"source": "a guess, made by putting other elements into another crystal's structure, and relaxing or resizing it with learned potentials", "space_group": "P4/mmm", "cell": {"a": 3.908, "c": 19.618}, "sites": [["Mg", "1a", 0, 0, 0], ["Mn", "2g", 0, 0, 0.2001], ["Mn", "2g", 0, 0, 0.4002], ["Pd", "1c", 0.5, 0.5, 0], ["Pd", "2e", 0, 0.5, 0.5], ["Pd", "2h", 0.5, 0.5, 0.2006], ["Pd", "2h", 0.5, 0.5, 0.4003], ["Pd", "4i", 0, 0.5, 0.1014], ["Pd", "4i", 0, 0.5, 0.3004]]}}, "values": {"formation_energy_eV_per_atom": -0.382, "energy_above_hull_meV_per_atom": 2, "cohesive_energy_eV_per_atom": 4.19, "band_gap_eV": 0.0, "states_at_fermi_level_per_eV_per_atom": 0.83, "unenhanced_sommerfeld_coefficient_mJ_per_K2_per_mol_of_atoms": 1.96, "density_g_per_cm3": 10.24, "volume_Å3_per_atom": 14.92, "magnetic_order": "antiferromagnetic", "kind_of_order_is_decided_in_this_method": true, "net_moment_μB_per_formula_unit": 0.0, "dimensions_of_bonding": 3, "is_polar": false, "nearest_neighbours_Å": {"Mn–Pd": 2.75, "Mg–Pd": 2.76, "Pd–Pd": 2.76}, "neighbours": {"Mg": "12 Pd (4 at 2.76 and 8 at 2.79 Å) [cuboctahedron]", "Mn1 and Mn2": "12 Pd at 2.75 to 2.76 Å [cuboctahedron]", "Pd1": "4 Mg at 2.76 Å and 8 Pd at 2.79 Å [cuboctahedron]", "Pd2, Pd3, Pd4 and Pd6": "8 Pd at 2.76 Å and 4 Mn at 2.76 Å [cuboctahedron]", "Pd5": "2 Mn at 2.75 Å, 8 Pd (6 at 2.76 and 2 at 2.79 Å) and 2 Mg at 2.79 Å [cuboctahedron]"}, "shortest_distances_of_other_pairs_Å": {"Mn–Mn": 3.9, "Mg–Mg": 3.91, "Mg–Mn": 3.93}, "lowest_mixture_of_other_formulas": [{"formula": "MnPd3", "space_group": "I4/mmm", "share_of_atoms": 0.6, "formation_energy_eV_per_atom": -0.364, "structure_is_from": "the Materials Project"}, {"formula": "MgMnPd6", "space_group": "I4mm", "share_of_atoms": 0.4, "formation_energy_eV_per_atom": -0.415, "structure_is_from": "OQMD"}], "energy_above_that_mixture_meV_per_atom": 2}, "notes_on_the_results": {"notes": ["The relaxed crystal is itself among the listed phases, one built by analogy with a form of MgPd₁₅Cu₄."]}, "run_times": {"relaxation_and_ground_state": ["The learned potential PET-OMat, first guess at the structure, which DFT may not use (20 atoms): 10 s on 4 vCPUs (AMD EPYC).", "r²SCAN single point (20 atoms, 32 k-points, spin-polarised): 29 s on 4 vCPUs (Intel Xeon).", "r²SCAN single point, 31 runs (spin-polarised): from 11 s (20 atoms, 144 k-points, light settings) to 74 s (40 atoms, 72 k-points, light settings) on 16 vCPUs, summing to 16 min.", "r²SCAN relaxation (20 atoms, 128 k-points, spin-polarised, 4 steps): 22 s on 16 vCPUs (AMD EPYC).", "r²SCAN single point with band energies (20 atoms, 864 k-points, bands at 96 k-points, spin-polarised): 85 s on 16 vCPUs (AMD EPYC).", "Together these used 4.9 vCPU-hours."]}}